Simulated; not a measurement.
{"formula": "FeRhNbO6", "space_group": "P4_2nm", "property": "electric field gradients and quadrupole couplings", "method": {"name": "r²SCAN+U (U = 2.5 eV on Fe)", "program": "dft", "known_error": "In our tests on 74 crystals, none a known magnet or with a U, 83 quadrupole couplings lay typically 10% from the measured ones, but small ones can be far off, and in four salts with nearly degenerate d orbitals Fe's Mössbauer splittings were mostly 1.6 to 3 times too large."}, "notes": ["The gradients are for atoms at rest. Vzz is the tensor's principal value of largest size. A coupling is the size of eQVzz/h, for the isotope's tabulated quadrupole moment Q (Stone, IAEA, INDC(NDS)-0833, 2021). A site's number counts its element's sites in the structure's order.", "The gradients are those of the magnetic state, whose order, uneven filling of the orbitals or slight distortion can give a site a gradient or an asymmetry that the structure's symmetry forbids. Where it makes a site's atoms differ, the largest is given. An NQR line leaves out the hyperfine field of that order, which would split it.", "The remaining notes are on the crystal's structure and ground state.", "r²SCAN+U can choose the wrong magnetic order, or give one to a crystal that really has none."], "caution": "Some of these results are doubtful; see the notes after them.", "values": {"sites": {"Fe": {"Vzz_1e21_V_per_m2": -2.7, "asymmetry": 0.96}, "Rh": {"Vzz_1e21_V_per_m2": -13.9, "asymmetry": 0.13}, "Nb": {"Vzz_1e21_V_per_m2": 4.68, "asymmetry": 0.01, "Vzz_axis": "at right angles to c", "isotope": "93Nb", "quadrupole_coupling_size_MHz": 36.2, "highest_NQR_line_MHz": 6.04}, "O1": {"Vzz_1e21_V_per_m2": 6.86, "asymmetry": 0.74, "isotope": "17O", "quadrupole_coupling_size_MHz": 4.25, "highest_NQR_line_MHz": 1.17}, "O2": {"Vzz_1e21_V_per_m2": 8.18, "asymmetry": 0.33, "isotope": "17O", "quadrupole_coupling_size_MHz": 5.06, "highest_NQR_line_MHz": 1.49}, "O3": {"Vzz_1e21_V_per_m2": 7.44, "asymmetry": 0.01, "isotope": "17O", "quadrupole_coupling_size_MHz": 4.61, "highest_NQR_line_MHz": 1.38}}}, "structure": {"cell": {"a": 4.637, "c": 9.157}, "sites": [["Fe", "2a", 0, 0, 0], ["Rh", "2a", 0, 0, 0.3327], ["Nb", "2a", 0, 0, 0.6627], ["O", "4c", 0.1971, 0.1971, 0.1688], ["O", "4c", 0.1974, 0.1974, 0.502], ["O", "4c", 0.201, 0.201, 0.8291]], "relaxed_in": "r²SCAN+U (U = 2.5 eV on Fe)", "starting_structure": "a calculated one from the Alexandria database"}, "ground_state": {"method": "r²SCAN+U", "program": "dft", "energy_above_hull_meV_per_atom": 88, "magnetic_order": "antiferromagnetic", "kind_of_order_is_decided_in_this_method": false}, "notes_on_the_results": {"notes": ["Among the atoms of Nb, Vzz lies along 2 different directions.", "By Löwdin's projections, Nb's d orbitals hold 2.99 electrons, and dxy + dx²−y² − (dxz + dyz)/2 − dz² is +0.07, with z along the axis of Vzz. These counts move charge from anions to cations, so they compare only between sites with like neighbours, and to about 0.03 electron. A positive imbalance makes Vzz more positive, but uneven p orbitals, which aren't counted, often outweigh it.", "Where the asymmetry is near 1, Vzz's sign and axis say little.", "The remaining notes are on the crystal's structure and ground state.", "The magnetic order is undecided, since the lowest states are too close to rank with confidence.", "The electrons with a U may settle in several states, and this is the lowest that a search found in this cell.", "The crystal has moments on Rh, which has no U, and in our tests on such compounds so narrow a gap in r²SCAN+U was typically a seventh of HSE06's.", "The ground state leaves out spin–orbit coupling, which is strong on Rh, and can change or remove the moments, and with them the order and any gap."]}, "run_times": {"this_property": ["r²SCAN+U single point with electric field gradients, 2 runs (36 atoms, spin-polarised): 44 s (147 k-points) and 1.7 min (256 k-points) on 16 vCPUs (AMD EPYC).", "r²SCAN+U single point (36 atoms, 256 k-points, spin-polarised): 90 s on 16 vCPUs (AMD EPYC).", "Together these used 63 vCPU-minutes."]}}